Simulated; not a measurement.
{"formula": "Ta3Nb13", "space_group": "Amm2", "property": "orbital make-up of the electronic states", "method": {"name": "r²SCAN, with Löwdin's projections of the states", "program": "our DFT code", "known_error": "In our tests on 61 crystals, our DFT code and VASP agreed within 0.05 eV on a centre and 1 point on a share nine times in ten, but another choice of orbitals often changes a share by 10 to 60% of itself, and typically moves a centre by 0.1 eV, or by 0.3 for an early metal's d and 0.7 for a metal's p."}, "notes": ["Our DFT code projects the states on free atoms' orbitals, made orthogonal by Löwdin's method, and our own script averages over energy, so counts and shares are approximate.", "A shell's centre is the mean energy of the middle 80% of its filled states, over all its element's atoms, and its marks are the means around their 10% and 90% points. Its count includes its share of the bonds, so a formally empty shell has one too.", "Energies are from the Fermi level, and states are counted down to −17 eV. A shell may have gaps between its marks, so its centre is a mean and needn't be a level. Weight in a distant band can pull a mark far out, and the centre too.", "Densities of states are of both spins, and are converged to about 5%, except beside narrow peaks and in dips. Those at the Fermi level are averaged over about 0.1 eV, so beside a steep edge they take in its tail.", "The rest of the states lies in shells that aren't named, such as most elements' outer s, or in no orbital, as between the atoms. Most metals' empty p shells aren't projected on, so their neighbours' counts and shares take in part of that weight.", "These states are calculated without spin–orbit coupling, which would split Ta 5d."], "values": {"filled_shells": {"Ta 5d": {"electrons_per_atom": 3.9, "centre_eV": -1.68, "lower_mark_eV": -3.4, "upper_mark_eV": -0.3}, "Nb 4d": {"electrons_per_atom": 4.3, "centre_eV": -1.65, "lower_mark_eV": -3.3, "upper_mark_eV": -0.3}}, "states_at_the_fermi_level_per_eV_per_atom": 1.35, "mean_states_per_eV_per_atom_in_ranges_from_the_fermi_level": {"−1.5 to 0 eV": 1.52, "−0.3 to 0 eV": 1.69, "0 to 0.3 eV": 1.19, "0 to 1.5 eV": 0.64}, "shares_at_the_fermi_level_percent": {"Nb 4d": 69, "Ta 5d": 16, "the rest": 14}, "states_at_the_fermi_level_per_eV_per_atom_of_its_element": {"Ta 5d": 1.17, "Nb 4d": 1.15}}, "structure": {"cell": {"a": 6.597, "b": 9.349, "c": 9.351}, "sites": [["Ta", "2a", 0, 0, 0], ["Ta", "4c", 0.2501, 0, 0.2506], ["Nb", "2a", 0, 0, 0.5009], ["Nb", "2b", 0.5, 0, -0.0001], ["Nb", "2b", 0.5, 0, 0.501], ["Nb", "4c", 0.2503, 0, 0.7501], ["Nb", "4d", 0, 0.2495, 0.7504], ["Nb", "4e", 0.5, 0.2495, 0.7504], ["Nb", "8f", 0.2503, 0.2498, 0.5004]], "relaxed_in": "r²SCAN", "starting_structure": "a calculated one from the Alexandria database"}, "ground_state": {"method": "r²SCAN", "program": "our DFT code", "energy_above_hull_meV_per_atom": 0, "magnetic_order": "none"}, "notes_on_the_results": {"notes": ["Within 1.5 eV of the Fermi level the density of states, per eV and atom and averaged over about 0.1 eV, is highest (2.10) at the lower end of that range. Within 1.5 eV of the Fermi level it is lowest (0.34) at +1.05 eV."]}, "run_times": {"this_property": ["Our DFT code, r²SCAN single point with density of states (16 atoms, 6×6×6 k-mesh, 10×10×10 k-mesh for the density of states): 2.5 min on 16 vCPUs (Intel Xeon)."]}}